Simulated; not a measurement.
{"material": "amorphous SiO₂/largely crystalline HfO₂ with an oxide layer of Li, at 3.6×10¹⁴ cations/cm²", "family": "thinner and thicker dipole layers between amorphous silica and largely crystalline hafnia", "design": {"dopant": "Li", "codopant": null, "share": 50, "cations": 4}, "added_cations_1e14_per_cm2": {"Li": 3.63}, "method": "Learned potentials made this structure. NEP89 quenched the two films, and PET-MAD relaxed them, and then, with every mass set to 25 u, melted the middle of the stack at 5000 K, held it at 3200 K for 4.5 ps, cooled it to 1400 K in 9 ps and then to 100 K, and relaxed it. r²SCAN at 500 eV (PAW, Γ point, dipole correction) then relaxed it for up to 12 steps, towards 0.12 eV/Å. Atoms tagged 0 stayed where the potentials put them, and those tagged 2 moved as one body. The undoped stacks' and crystalline oxides' values were calculated beforehand in the DFT code, with the same PAW files. A threshold shift is the vacuum step of a blank, which is the same stack with a layer of HfO₂, less this stack's. The blank's layer has as many cations as this one. What HSE06 adds to the blank is taken from a blank with eight. No cell was tested for whether bonds still join the silica to the hafnia.", "check_against_measurements": "At this dose the method failed its check. With La, Al and Y, mean shifts from the blank were 0.165 V off, where predicting no shift gives 0.166, though the three came out in the measured order. From the stack with no layer, which wasn't the check's zero, they were 0.05 V off. The measured values were interpolated or scaled from other doses, and the other elements and quantities are unchecked at this one. No measured shift was compared for Li.", "limits": "There is no silicon channel, gate metal or fixed charge, and the layer was put at the interface by hand. The potentials have no explicit long-range electrostatics. PET-MAD's energies favour large dipoles more than r²SCAN's do, so it probably exaggerates differences between layers. The slab's free faces can set its gap. The melt's height is fixed by an assumed volume for each oxide, which the added thickness mostly repeats.", "note": "This is one small glass. Its step scatters from glass to glass by 0.6 to 1.2 V, depending on the layer, so only the mean of many is a prediction. A state's shares are as the DFT code divides it among the atoms, and another division would give other shares.", "zero_of_the_shifts": "The blank only adds HfO₂ to HfO₂, which should shift nothing, yet its vacuum step lies 0.21 ± 0.05 V from that of the stack with no layer, for an unknown cause. So the zero of these shifts is unsure by about that much, and those from the blank were mostly more negative than the measured ones.", "threshold_shift_of_all_cells_V": {"mean": -0.721, "standard_error": 0.085, "cells": 127, "mean_from_the_stack_with_no_layer": -0.509}, "r2SCAN": {"vacuum_step_hafnia_less_silica_eV": -0.46, "slab_gap_eV": 4.339, "highest_filled_state_shares": {"O": 0.96, "Si": 0.0, "Hf": 0.04, "Li": 0.0}, "lowest_empty_state_shares": {"O": 0.49, "Si": 0.04, "Hf": 0.45, "Li": 0.01}, "threshold_shift_V": -0.499, "largest_force_left_eV_per_angstrom": 0.094, "dopants": {"Li": {"effective_coordination_number": 2.96, "oxygen_bond_angstrom": 1.984, "share_of_its_oxygens_on_Si": 0.54, "share_of_its_oxygens_on_Hf": 0.77}}, "Si_O_Si_bridges": 42, "oxygens_on_one_Si": 12, "O_O_bonds": 0}, "structure_from_the_learned_potentials": {"cell_angstrom": [10.5, 10.5, 27.0], "elements": "O O O Si O O Si Si O O O O O O Si O O Si Si O O O Si O O Si Si Si Si O O O Si Si O O O O O O O O O Si O Si O O O O O O Si Si Si O Si O Si O Si O O Si O Si Si O O O O O O O Hf O O O Hf O O O Hf O O O O Hf Hf Hf O Hf Hf Hf O Hf Hf O Hf O Hf Hf O O O Hf Hf O O O O O Hf O O O Hf O O O Hf Hf O Hf O Hf Hf O O O O O O O O O Hf O O O O O O O Li Li Li Li O O", "tags": "001010111011001110000110000011110101011110001100110011000111111100001100212122211211121222112121112111212212211112122212222121111112221122221212111111", "positions_angstrom": [[1.993, 1.491, 9.057], [4.124, 2.274, 7.66], [5.362, 7.36, 8.699], [9.264, 4.665, 6.136], [8.724, 8.879, 10.358], [5.684, 2.677, 5.629], [4.981, 8.864, 9.285], [4.344, 4.148, 11.106], [8.17, 0.782, 10.544], [8.797, 4.752, 7.691], [7.208, 8.147, 12.635], [0.45, 5.957, 10.078], [2.145, 7.383, 8.12], [10.11, 0.345, 8.813], [5.978, 6.116, 9.603], [9.912, 8.277, 17.857], [3.419, 3.442, 9.977], [0.971, 0.713, 8.05], [4.201, 2.12, 6.055], [4.209, 0.537, 5.692], [8.827, 8.846, 6.146], [5.64, 3.224, 11.428], [8.713, 10.236, 9.418], [0.707, 1.694, 6.767], [6.186, 9.282, 6.125], [2.077, 8.446, 6.888], [9.853, 7.606, 6.456], [4.667, 9.713, 6.513], [5.813, 2.299, 12.76], [2.17, 9.252, 12.332], [8.354, 4.45, 12.512], [6.545, 4.777, 8.898], [0.854, 7.152, 9.085], [9.409, 3.753, 11.534], [7.365, 2.613, 7.76], [4.778, 5.607, 10.569], [4.688, 10.034, 8.102], [3.677, 8.704, 10.238], [0.091, 6.597, 12.975], [1.059, 8.395, 10.153], [2.326, 6.7, 11.624], [10.065, 7.369, 8.082], [2.804, 2.816, 5.482], [7.881, 3.848, 8.677], [4.862, 1.026, 12.615], [8.588, 1.14, 12.054], [1.689, 9.894, 7.492], [1.978, 3.761, 7.758], [0.469, 4.324, 11.811], [7.202, 6.754, 10.439], [3.549, 8.567, 6.212], [7.71, 10.076, 8.149], [2.391, 8.278, 11.088], [0.285, 5.868, 14.541], [2.926, 2.761, 8.627], [8.186, 3.61, 5.463], [1.425, 3.113, 6.373], [6.158, 9.205, 10.356], [9.693, 0.216, 14.585], [9.184, 10.48, 13.04], [7.337, 8.261, 11.029], [9.774, 2.228, 11.958], [7.347, 1.769, 12.847], [0.88, 5.916, 11.678], [9.304, 6.249, 5.719], [7.235, 2.443, 6.137], [7.643, 9.903, 6.538], [7.726, 0.898, 5.847], [8.762, 3.65, 10.029], [3.407, 4.184, 12.427], [0.268, 4.088, 5.803], [0.856, 7.983, 5.904], [8.378, 4.965, 21.485], [10.136, 1.709, 15.045], [1.833, 3.212, 21.109], [1.067, 2.918, 16.82], [8.375, 1.466, 21.48], [0.362, 10.213, 19.723], [9.748, 8.462, 20.01], [3.315, 3.192, 15.52], [0.584, 9.834, 14.599], [0.36, 3.214, 19.721], [3.533, 10.349, 13.399], [9.13, 1.436, 17.758], [9.512, 5.05, 17.758], [3.085, 10.22, 19.525], [4.503, 8.492, 17.913], [1.834, 10.213, 21.111], [1.834, 6.712, 21.104], [7.085, 6.713, 21.112], [7.699, 3.296, 15.871], [3.67, 6.69, 17.297], [4.5, 8.465, 20.007], [3.846, 10.316, 17.262], [3.128, 8.465, 21.477], [7.716, 10.259, 17.438], [6.032, 7.413, 14.142], [3.516, 0.32, 15.337], [7.081, 3.212, 21.109], [5.982, 0.354, 16.851], [9.5, 3.141, 16.764], [8.58, 6.852, 17.096], [0.685, 1.464, 21.537], [2.107, 5.396, 17.304], [3.128, 4.962, 21.475], [9.748, 1.463, 20.009], [1.781, 1.578, 15.387], [5.937, 8.467, 21.537], [5.61, 3.212, 19.719], [1.839, 5.39, 14.433], [3.987, 1.684, 17.882], [5.678, 3.209, 14.118], [2.905, 3.59, 17.509], [3.087, 6.715, 19.521], [9.707, 4.676, 14.868], [5.612, 6.715, 19.722], [4.495, 1.462, 20.009], [0.687, 4.966, 21.535], [10.351, 7.045, 15.652], [8.336, 10.214, 19.526], [7.083, 10.213, 21.109], [9.746, 4.964, 20.01], [8.378, 8.463, 21.483], [7.519, 4.555, 14.322], [0.687, 8.46, 21.535], [3.808, 4.76, 14.326], [0.688, 8.996, 16.464], [4.494, 4.872, 17.896], [7.318, 8.31, 17.371], [7.504, 6.377, 15.361], [8.791, 9.993, 15.706], [8.335, 6.713, 19.527], [0.362, 6.713, 19.715], [5.936, 4.963, 21.534], [4.64, 8.733, 13.855], [1.665, 0.179, 16.968], [4.499, 4.963, 20.005], [5.934, 1.463, 21.535], [3.081, 3.209, 19.522], [3.127, 1.465, 21.485], [5.767, 5.608, 13.466], [8.332, 3.217, 19.525], [2.306, 8.06, 16.657], [5.614, 10.214, 19.716], [1.766, 2.859, 12.304], [6.018, 2.198, 16.037], [0.336, 8.861, 12.913], [0.695, 6.29, 17.797], [2.124, 1.44, 13.455], [4.45, 6.356, 15.466]]}, "structure_after_r2SCAN": {"cell_angstrom": [10.5, 10.5, 27.0], "elements": "O O O Si O O Si Si O O O O O O Si O O Si Si O O O Si O O Si Si Si Si O O O Si Si O O O O O O O O O Si O Si O O O O O O Si Si Si O Si O Si O Si O O Si O Si Si O O O O O O O Hf O O O Hf O O O Hf O O O O Hf Hf Hf O Hf Hf Hf O Hf Hf O Hf O Hf Hf O O O Hf Hf O O O O O Hf O O O Hf O O O Hf Hf O Hf O Hf Hf O O O O O O O O O Hf O O O O O O O Li Li Li Li O O", "tags": "001010111011001110000110000011110101011110001100110011000111111100001100212122211211121222112121112111212212211112122212222121111112221122221212111111", "positions_angstrom": [[1.993, 1.491, 9.057], [4.124, 2.274, 7.66], [5.436, 7.41, 8.615], [9.264, 4.665, 6.136], [8.748, 8.915, 10.344], [5.684, 2.677, 5.629], [5.011, 8.871, 9.263], [4.376, 4.239, 11.016], [8.128, 0.838, 10.473], [8.797, 4.752, 7.691], [7.278, 8.21, 12.605], [0.497, 5.938, 10.053], [2.145, 7.383, 8.12], [10.11, 0.345, 8.813], [6.012, 6.163, 9.535], [9.929, 8.514, 17.69], [3.426, 3.443, 9.968], [0.971, 0.713, 8.05], [4.201, 2.12, 6.055], [4.209, 0.537, 5.692], [8.827, 8.846, 6.146], [5.711, 3.378, 11.324], [8.707, 10.261, 9.407], [0.707, 1.694, 6.767], [6.186, 9.282, 6.125], [2.077, 8.446, 6.888], [9.853, 7.606, 6.456], [4.667, 9.713, 6.513], [5.858, 2.442, 12.656], [2.207, 9.33, 12.248], [8.409, 4.531, 12.433], [6.56, 4.803, 8.86], [0.854, 7.152, 9.085], [9.464, 3.8, 11.492], [7.365, 2.613, 7.76], [4.743, 5.69, 10.426], [4.688, 10.034, 8.102], [3.694, 8.683, 10.178], [0.068, 6.699, 12.868], [1.055, 8.397, 10.146], [2.359, 6.737, 11.6], [10.065, 7.369, 8.082], [2.804, 2.816, 5.482], [7.881, 3.848, 8.677], [4.896, 1.188, 12.452], [8.583, 1.217, 11.965], [1.689, 9.894, 7.492], [1.978, 3.761, 7.758], [0.518, 4.36, 11.804], [7.214, 6.785, 10.412], [3.549, 8.567, 6.212], [7.71, 10.076, 8.149], [2.414, 8.304, 11.053], [0.304, 6.032, 14.444], [2.926, 2.761, 8.627], [8.186, 3.61, 5.463], [1.425, 3.113, 6.373], [6.171, 9.221, 10.343], [9.759, 0.372, 14.43], [9.18, 10.548, 12.927], [7.363, 8.29, 11.009], [9.803, 2.262, 11.862], [7.378, 1.886, 12.775], [0.915, 5.954, 11.658], [9.304, 6.249, 5.719], [7.235, 2.443, 6.137], [7.643, 9.903, 6.538], [7.726, 0.898, 5.847], [8.793, 3.668, 9.997], [3.444, 4.294, 12.33], [0.268, 4.088, 5.803], [0.856, 7.983, 5.904], [8.436, 5.2, 21.293], [10.185, 1.873, 14.854], [1.892, 3.447, 20.917], [1.113, 3.109, 16.629], [8.434, 1.701, 21.289], [0.421, 10.448, 19.532], [9.807, 8.698, 19.818], [3.358, 3.376, 15.349], [0.652, 9.997, 14.416], [0.419, 3.45, 19.53], [3.582, 10.493, 13.244], [9.209, 1.641, 17.589], [9.566, 5.27, 17.599], [3.144, 10.455, 19.334], [4.515, 8.714, 17.715], [1.893, 10.448, 20.919], [1.893, 6.947, 20.913], [7.144, 6.948, 20.921], [7.734, 3.444, 15.743], [3.668, 6.907, 17.148], [4.559, 8.7, 19.815], [3.925, 10.559, 17.085], [3.187, 8.7, 21.285], [7.775, 10.471, 17.27], [6.038, 7.542, 14.098], [3.58, 0.512, 15.154], [7.14, 3.448, 20.918], [6.048, 0.555, 16.649], [9.556, 3.363, 16.624], [8.596, 7.065, 16.979], [0.744, 1.699, 21.345], [2.125, 5.584, 17.176], [3.187, 5.198, 21.283], [9.807, 1.698, 19.818], [1.835, 1.772, 15.195], [5.996, 8.702, 21.346], [5.669, 3.447, 19.527], [1.863, 5.573, 14.3], [4.082, 1.92, 17.693], [5.709, 3.361, 13.998], [2.939, 3.795, 17.336], [3.145, 6.95, 19.329], [9.751, 4.821, 14.773], [5.671, 6.95, 19.531], [4.554, 1.698, 19.818], [0.746, 5.201, 21.343], [10.358, 7.219, 15.524], [8.395, 10.449, 19.334], [7.142, 10.448, 20.917], [9.805, 5.199, 19.818], [8.437, 8.698, 21.291], [7.558, 4.706, 14.227], [0.746, 8.696, 21.344], [3.847, 4.945, 14.193], [0.713, 9.216, 16.298], [4.532, 5.089, 17.696], [7.335, 8.537, 17.196], [7.527, 6.509, 15.269], [8.909, 10.152, 15.589], [8.393, 6.948, 19.335], [0.421, 6.948, 19.524], [5.995, 5.198, 21.342], [4.708, 8.908, 13.7], [1.74, 0.372, 16.778], [4.558, 5.198, 19.813], [5.993, 1.698, 21.344], [3.14, 3.444, 19.33], [3.186, 1.7, 21.293], [5.787, 5.762, 13.348], [8.391, 3.452, 19.333], [2.274, 8.192, 16.47], [5.673, 10.449, 19.525], [1.907, 2.948, 12.074], [6.011, 2.391, 15.892], [0.326, 9.009, 12.745], [0.711, 6.53, 17.561], [2.174, 1.582, 13.269], [4.465, 6.565, 15.314]]}, "run_times": ["melt and quench of 2 cells with the learned potential PET-MAD, 64 runs (150 atoms): 2,123 to 4,184 s each on 4 vCPUs (AMD EPYC, Intel Xeon).", "r²SCAN relaxation, 127 runs (150 atoms): 63 to 584 s each on 16 vCPUs (AMD EPYC, Intel Xeon).", "HSE06 single point, 4 runs (150 atoms): 293 to 664 s each on 16 vCPUs (AMD EPYC)."]}